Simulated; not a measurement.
{"formula": "MgAl8", "space_group": "I4/mmm", "property": "orbital make-up of the electronic states", "method": {"name": "r²SCAN, with Löwdin's projections of the states", "program": "our DFT code", "known_error": "In our tests on 61 crystals, our DFT code and VASP agreed within 0.05 eV on a centre and 1 point on a share nine times in ten, but another choice of orbitals often changes a share by 10 to 60% of itself, and typically moves a centre by 0.1 eV, or by 0.3 for an early metal's d and 0.7 for a metal's p."}, "notes": ["Our DFT code projects the states on free atoms' orbitals, made orthogonal by Löwdin's method, and our own script averages over energy, so counts and shares are approximate.", "A shell's centre is the mean energy of the middle 80% of its filled states, over all its element's atoms, and its marks are the means around their 10% and 90% points. Its count includes its share of the bonds, so a formally empty shell has one too.", "Energies are from the Fermi level, and states are counted down to −17 eV. A shell may have gaps between its marks, so its centre is a mean and needn't be a level. Weight in a distant band can pull a mark far out, and the centre too.", "Densities of states are of both spins, and are converged to about 5%, except beside narrow peaks and in dips. Those at the Fermi level are averaged over about 0.1 eV, so beside a steep edge they take in its tail.", "The rest of the states lies in shells that aren't named, such as most elements' outer s, or in no orbital, as between the atoms. Most metals' empty p shells aren't projected on, so their neighbours' counts and shares take in part of that weight."], "values": {"filled_shells": {"Al 3p": {"electrons_per_atom": 2.2, "centre_eV": -4.27, "lower_mark_eV": -8.7, "upper_mark_eV": -0.8}}, "states_at_the_fermi_level_per_eV_per_atom": 0.35, "mean_states_per_eV_per_atom_in_ranges_from_the_fermi_level": {"−1.5 to 0 eV": 0.36, "−0.3 to 0 eV": 0.33, "0 to 0.3 eV": 0.36, "0 to 1.5 eV": 0.39}, "shares_at_the_fermi_level_percent": {"Al 3p": 62, "the rest": 38}, "states_at_the_fermi_level_per_eV_per_atom_of_its_element": {"Al 3p": 0.24}}, "structure": {"cell": {"a": 8.591, "c": 4.031}, "sites": [["Mg", "2a", 0, 0, 0], ["Al", "8h", 0.3305, 0.3305, 0], ["Al", "8i", 0.3355, 0, 0]], "relaxed_in": "r²SCAN", "starting_structure": "a calculated one from the Alexandria database"}, "ground_state": {"method": "r²SCAN", "program": "our DFT code", "energy_above_hull_meV_per_atom": 24, "magnetic_order": "none"}, "notes_on_the_results": {"notes": ["Within 1.5 eV of the Fermi level the density of states, per eV and atom and averaged over about 0.1 eV, is highest (0.42) at +0.65 eV. Within 1.5 eV of the Fermi level it is lowest (0.32) at −0.15 eV."]}, "run_times": {"this_property": ["Our DFT code, r²SCAN single point with density of states (9 atoms, 10×10×10 k-mesh, 18×18×18 k-mesh for the density of states): 13 s on 16 vCPUs (AMD EPYC)."]}}